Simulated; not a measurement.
{"formula": "La5Sn3Cl", "space_group": "P6_3/mcm", "property": "electric field gradients and quadrupole couplings", "method": {"name": "r²SCAN", "program": "dft", "known_error": "In our tests on 74 crystals, none a known magnet or with a U, 83 quadrupole couplings lay typically 10% from the measured ones, but small ones can be far off, and in four salts with nearly degenerate d orbitals Fe's Mössbauer splittings were mostly 1.6 to 3 times too large."}, "notes": ["The gradients are for atoms at rest. Vzz is the tensor's principal value of largest size. A coupling is the size of eQVzz/h, for the isotope's tabulated quadrupole moment Q (Stone, IAEA, INDC(NDS)-0833, 2021). A site's number counts its element's sites in the structure's order.", "Spin–orbit coupling is left out, which can move the gradients at and beside Sn. In our tests it moved some heavy elements' by next to nothing, and Bi's in Bi₂Se₃ by over half.", "The gradients are those of the magnetic state, whose order, uneven filling of the orbitals or slight distortion can give a site a gradient or an asymmetry that the structure's symmetry forbids. Where it makes a site's atoms differ, the largest is given. An NQR line leaves out the hyperfine field of that order, which would split it.", "The remaining notes are on the crystal's structure and ground state.", "r²SCAN can give a metal moments that are too large, or that the real one lacks, and can choose the wrong order."], "caution": "Some of these results are doubtful; see the notes after them.", "structure": {"cell": {"a": 9.655, "c": 6.976}, "sites": [["La", "4d", "1/3", "2/3", 0], ["La", "6g", 0.2635, 0, 0.25], ["Sn", "6g", 0.6128, 0, 0.25], ["Cl", "2b", 0, 0, 0]], "relaxed_in": "r²SCAN", "starting_structure": "a measured one from the Crystallography Open Database"}, "values": {"sites": {"La1": {"Vzz_1e21_V_per_m2": 7.73, "asymmetry": 0.0, "isotope": "139La", "quadrupole_coupling_size_MHz": 38.5, "highest_NQR_line_MHz": 8.25}, "La2": {"Vzz_1e21_V_per_m2": -8.25, "asymmetry": 0.06, "isotope": "139La", "quadrupole_coupling_size_MHz": 41.1, "highest_NQR_line_MHz": 8.8}, "Sn": {"Vzz_1e21_V_per_m2": 9.02, "asymmetry": 0.12}, "Cl": {"Vzz_1e21_V_per_m2": -0.23, "asymmetry": 0.0, "Vzz_axis": "along c", "isotope": "35Cl", "quadrupole_coupling_size_MHz": 0.46, "highest_NQR_line_MHz": 0.23}}}, "ground_state": {"method": "r²SCAN", "program": "dft", "energy_above_hull_meV_per_atom": 0, "magnetic_order": "ferromagnetic"}, "notes_on_the_results": {"notes": ["By Löwdin's projections, Cl's p orbital along the axis of Vzz holds 1.79 electrons, and the two across it 1.78 each on average. These counts move charge from anions to cations, so they compare only between sites with like neighbours, and to about 0.03 electron. In our tests an imbalance of under 0.2 electron followed the gradient poorly.", "At La1, La2 and Sn, a coarser mesh of k-points may change the gradient by up to a quarter, or by 0.04 × 10²¹ V/m² where it is small."]}, "run_times": {"this_property": ["r²SCAN single point with electric field gradients, 2 runs (18 atoms, spin-polarised): 41 s (175 k-points) and 77 s (441 k-points) on 16 vCPUs (AMD EPYC).", "r²SCAN single point (18 atoms, 175 k-points, spin-polarised): 1.8 min on 16 vCPUs (Intel Xeon).", "Together these used 60 vCPU-minutes."]}}